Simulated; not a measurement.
{"material": "amorphous La₀.₉Hf₀.₁O₁.₅₅ on InAlAs₂", "family": "amorphous insulators on silicon, germanium and other cubic channels", "design": {"channel": "InAlAs2", "host": "La", "guest": "Hf", "share": 0.1, "nitrogen": 0}, "what": "one cell of amorphous La₀.₉Hf₀.₁O₁.₅₅", "formula": "Hf4La32O56", "method": "Quenched from the melt with the learned potential PET-MAD, which also gave the vibrations, and relaxed with its cell in r²SCAN (our DFT code). The gap with vibrations is from one snapshot, so its difference from the gap at rest is noisy. A gap is at Γ. It passes over one filled level for every 20 anions, and up to as many empty ones that are spread over fewer than ten atoms. The optical permittivity is from r²SCAN in VASP.", "check_against_measurements": {"summary": "This method failed its check, against internal photoemission from one group on 12 channels and photoemission from seven groups on silicon. Between channels, a change in the insulator's conduction edge over the channel's valence edge was 0.68 eV off (root mean square), where 0.5 was allowed and predicting no change gives 0.70. A change of insulator was 0.69 eV off for electrons, against 0.64, and 0.87 for holes, against 0.92. Without silica, both were about twice as far off as predicting no change. Against internal photoemission, the conduction edges of insulators other than silica lay 0.5 eV too low on silicon, on average, and 0.5 eV too high on germanium. Barriers for holes were 0.7 eV too high on average, and Al₂O₃'s and HfO₂'s on silicon 0.9 to 2.3 eV too high. Nine of the alloy channels weren't compared, SiGe among them. The channel's gap, which the barrier for electrons subtracts, is unchecked, as are the density, the permittivity and the bonds.", "properties": {}}, "caveats": ["By our own rule, a cell is partly crystallised if its cations' strongest Bragg peak is over half a perfect crystal's. Glassy ones have 0.15 to 0.4 of it, and some lie between.", "The hybrid's gaps of these glasses can miss those of real films by about 2 eV either way. Silica's is 9.9 eV against a measured 8.9 (Afanas'ev and Stesmans, 2000)."], "quench_ps": 13.8, "partly_crystallised": false, "density_g_cm3": 6.348, "optical_permittivity_zz": 4.192, "gap_ev": {"r2scan": 3.709, "hse06": 4.703, "dielectric_dependent_pbe0": 5.344, "dielectric_dependent_pbe0_with_vibrations": 5.083}, "cations": {"Hf": {"anions_around": 5.5, "median_bond_angstrom": 2.079}, "La": {"anions_around": 6.344, "median_bond_angstrom": 2.469}}, "largest_force_left_ev_angstrom": 0.038, "structure_from_learned_potential": {"lattice_angstrom": [[11.684, 0.0, 0.0], [0.0, 11.684, 0.0], [0.0, 0.0, 11.684]], "sites_fractional": [["La", 0.3075, 0.6146, 0.9658], ["O", 0.9973, 0.1217, 0.5458], ["O", 0.3454, 0.7243, 0.757], ["Hf", 0.8746, 0.9739, 0.9363], ["La", 0.5266, 0.0256, 0.4186], ["O", 0.1528, 0.2395, 0.2253], ["La", 0.6194, 0.7467, 0.8937], ["O", 0.6423, 0.2844, 0.0109], ["O", 0.9575, 0.1267, 0.9489], ["O", 0.9494, 0.8765, 0.0647], ["O", 0.6741, 0.17, 0.3836], ["La", 0.6728, 0.1671, 0.6997], ["O", 0.9235, 0.5306, 0.48], ["O", 0.4723, 0.8995, 0.9299], ["La", 0.0482, 0.1324, 0.7501], ["La", 0.1225, 0.7494, 0.7069], ["O", 0.6159, 0.8834, 0.3186], ["La", 0.6142, 0.2341, 0.2026], ["Hf", 0.8389, 0.1556, 0.455], ["O", 0.4612, 0.2904, 0.3144], ["O", 0.502, 0.6567, 0.2448], ["La", 0.1286, 0.5888, 0.4316], ["O", 0.4925, 0.0699, 0.1573], ["O", 0.1973, 0.017, 0.0839], ["O", 0.5144, 0.0799, 0.6072], ["O", 0.1379, 0.7623, 0.9028], ["O", 0.5059, 0.1816, 0.8285], ["Hf", 0.3089, 0.8162, 0.439], ["La", 0.8026, 0.8699, 0.6758], ["La", 0.0399, 0.9408, 0.4537], ["La", 0.1214, 0.8421, 0.1787], ["La", 0.3976, 0.4889, 0.3], ["O", 0.762, 0.6501, 0.3081], ["O", 0.9708, 0.9511, 0.7814], ["La", 0.3841, 0.5561, 0.6411], ["O", 0.879, 0.0459, 0.3272], ["O", 0.2976, 0.148, 0.4599], ["La", 0.1354, 0.2578, 0.4516], ["La", 0.9934, 0.1342, 0.1744], ["La", 0.8462, 0.4552, 0.6671], ["O", 0.2151, 0.4324, 0.3657], ["O", 0.9531, 0.3301, 0.7799], ["O", 0.7646, 0.0326, 0.0691], ["La", 0.299, 0.11, 0.2436], ["O", 0.4672, 0.8495, 0.5126], ["O", 0.1146, 0.519, 0.9704], ["O", 0.3635, 0.9229, 0.3144], ["O", 0.7706, 0.2959, 0.556], ["O", 0.4779, 0.3545, 0.6488], ["La", 0.4741, 0.8433, 0.1595], ["La", 0.6549, 0.5765, 0.1323], ["La", 0.8374, 0.3304, 0.9561], ["O", 0.8134, 0.8015, 0.8748], ["O", 0.8138, 0.529, 0.0124], ["O", 0.9421, 0.2718, 0.3699], ["O", 0.7511, 0.7218, 0.5399], ["O", 0.6087, 0.8214, 0.7163], ["La", 0.5249, 0.3826, 0.8669], ["La", 0.9537, 0.664, 0.952], ["La", 0.8674, 0.4375, 0.294], ["La", 0.7875, 0.8866, 0.2144], ["O", 0.6566, 0.7788, 0.0878], ["O", 0.3159, 0.4906, 0.1237], ["O", 0.5298, 0.5752, 0.9592], ["O", 0.5275, 0.5249, 0.4835], ["O", 0.1713, 0.2815, 0.6547], ["O", 0.3315, 0.4646, 0.8197], ["O", 0.9782, 0.7747, 0.5595], ["O", 0.9372, 0.8146, 0.3286], ["O", 0.9741, 0.5892, 0.7686], ["O", 0.7368, 0.0322, 0.8321], ["La", 0.2575, 0.9275, 0.9323], ["La", 0.5887, 0.7052, 0.425], ["Hf", 0.8762, 0.6918, 0.4344], ["La", 0.1289, 0.4252, 0.1507], ["O", 0.9335, 0.3256, 0.1308], ["O", 0.7078, 0.3737, 0.7857], ["O", 0.2967, 0.7812, 0.0877], ["O", 0.2251, 0.8738, 0.5732], ["O", 0.1627, 0.774, 0.359], ["O", 0.335, 0.6473, 0.4515], ["La", 0.4318, 0.8967, 0.7007], ["La", 0.5846, 0.0671, 0.9703], ["O", 0.2444, 0.053, 0.7742], ["La", 0.128, 0.4411, 0.7821], ["O", 0.1186, 0.0103, 0.2937], ["La", 0.5827, 0.3431, 0.4776], ["La", 0.3527, 0.192, 0.6663], ["O", 0.6651, 0.4182, 0.2662], ["O", 0.1843, 0.5659, 0.6318], ["O", 0.023, 0.5574, 0.2561], ["O", 0.7711, 0.0413, 0.5727]]}, "structure_after_r2scan": {"lattice_angstrom": [[11.88, 0.011, -0.047], [0.011, 11.346, -0.186], [-0.047, -0.186, 11.755]], "sites_fractional": [["La", 0.3194, 0.6321, 0.9549], ["O", 0.9715, 0.1116, 0.5572], ["O", 0.4725, 0.6708, 0.7285], ["Hf", 0.885, 0.9829, 0.9448], ["La", 0.5538, 0.0039, 0.4366], ["O", 0.1648, 0.27, 0.2283], ["La", 0.6179, 0.7183, 0.8792], ["O", 0.6361, 0.3286, 0.0268], ["O", 0.9715, 0.134, 0.9634], ["O", 0.9568, 0.8726, 0.065], ["O", 0.6747, 0.1536, 0.3634], ["La", 0.6522, 0.1686, 0.6964], ["O", 0.9279, 0.5318, 0.4871], ["O", 0.4782, 0.8509, 0.9424], ["La", 0.0409, 0.1433, 0.756], ["La", 0.109, 0.7876, 0.7165], ["O", 0.6239, 0.8619, 0.3133], ["La", 0.6131, 0.2092, 0.1798], ["Hf", 0.8308, 0.1484, 0.452], ["O", 0.4557, 0.2768, 0.2867], ["O", 0.5001, 0.6329, 0.2392], ["La", 0.1263, 0.6013, 0.4353], ["O", 0.4748, 0.0522, 0.112], ["O", 0.1864, 0.0314, 0.095], ["O", 0.4944, 0.0721, 0.6107], ["O", 0.2593, 0.808, 0.8368], ["O", 0.5037, 0.1628, 0.8463], ["Hf", 0.3123, 0.8272, 0.4389], ["La", 0.7986, 0.8858, 0.6851], ["La", 0.0328, 0.94, 0.4457], ["La", 0.1327, 0.8534, 0.1749], ["La", 0.3715, 0.4788, 0.2913], ["O", 0.7587, 0.6298, 0.3273], ["O", 0.9785, 0.9416, 0.7949], ["La", 0.374, 0.5287, 0.6203], ["O", 0.883, 0.0308, 0.327], ["O", 0.2959, 0.1651, 0.4644], ["La", 0.1297, 0.2637, 0.4525], ["La", 0.0048, 0.1435, 0.1834], ["La", 0.8325, 0.4522, 0.6729], ["O", 0.2352, 0.438, 0.437], ["O", 0.9486, 0.3396, 0.789], ["O", 0.7644, 0.0336, 0.0705], ["La", 0.3087, 0.1228, 0.2552], ["O", 0.4702, 0.8349, 0.5176], ["O", 0.1128, 0.5749, 0.9532], ["O", 0.3791, 0.9298, 0.3198], ["O", 0.7578, 0.2923, 0.5492], ["O", 0.4837, 0.338, 0.6491], ["La", 0.4825, 0.8285, 0.1577], ["La", 0.6464, 0.5428, 0.1269], ["La", 0.8261, 0.3115, 0.952], ["O", 0.8014, 0.8226, 0.8819], ["O", 0.8113, 0.5271, 0.0039], ["O", 0.9363, 0.262, 0.369], ["O", 0.7347, 0.7157, 0.5625], ["O", 0.6131, 0.8995, 0.7625], ["La", 0.5118, 0.3774, 0.8668], ["La", 0.9268, 0.6679, 0.9503], ["La", 0.8682, 0.4347, 0.2971], ["La", 0.7928, 0.8668, 0.2127], ["O", 0.6634, 0.7539, 0.0823], ["O", 0.2952, 0.5026, 0.114], ["O", 0.5192, 0.5636, 0.9669], ["O", 0.5053, 0.5015, 0.4624], ["O", 0.1559, 0.2876, 0.655], ["O", 0.3192, 0.4611, 0.8135], ["O", 0.9613, 0.7924, 0.5696], ["O", 0.9305, 0.7922, 0.3383], ["O", 0.9497, 0.6033, 0.7659], ["O", 0.7732, 0.0812, 0.8339], ["La", 0.2978, 0.9806, 0.9516], ["La", 0.5807, 0.682, 0.4225], ["Hf", 0.8619, 0.6894, 0.4572], ["La", 0.1157, 0.433, 0.1125], ["O", 0.9297, 0.3295, 0.1275], ["O", 0.6995, 0.3705, 0.7888], ["O", 0.2908, 0.7967, 0.0872], ["O", 0.2297, 0.8775, 0.5792], ["O", 0.1643, 0.7913, 0.358], ["O", 0.3331, 0.6554, 0.4342], ["La", 0.4273, 0.8672, 0.7088], ["La", 0.6015, 0.0198, 0.9421], ["O", 0.2285, 0.0808, 0.7936], ["La", 0.1187, 0.4655, 0.7713], ["O", 0.126, 0.0402, 0.3119], ["La", 0.5752, 0.3232, 0.4551], ["La", 0.3395, 0.1882, 0.6623], ["O", 0.6742, 0.39, 0.2722], ["O", 0.1785, 0.6016, 0.6412], ["O", 0.045, 0.5359, 0.2591], ["O", 0.7375, 0.0337, 0.5562]]}, "run_times": ["r²SCAN and HSE06 on the channel's crystal in our DFT code (8 atoms): 322 s on 16 vCPUs (Intel Xeon).", "melt, quench and vibrations of the glass with PET-MAD, 6 runs (92 atoms): 702 to 2,034 s each on 4 vCPUs (AMD EPYC, Intel Xeon).", "r²SCAN relaxation of the glass in our DFT code, 6 runs (92 atoms): 170 to 773 s each on 16 vCPUs (AMD EPYC, Intel Xeon).", "levels of the glass in our DFT code, once with HSE06 and twice with dielectric-dependent PBE0, 6 runs (92 atoms): 469 to 843 s each on 16 vCPUs (AMD EPYC, Intel Xeon).", "melt and quench of the insulator on the channel with PET-MAD, 10 runs (225 atoms): 493 to 1,191 s each on 16 vCPUs (AMD EPYC, Intel Xeon).", "r²SCAN relaxation of the stack in our DFT code, 10 runs (225 atoms): 322 to 785 s each on 16 vCPUs (AMD EPYC, Intel Xeon)."]}